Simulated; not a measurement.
{"formula": "ZnBeTe2", "space_group": "Pmn2_1", "property": "dielectric response", "method": {"name": "r²SCAN perturbation theory for the field, and r²SCAN+rVV10 finite displacements for the vibrations, at 0 K", "program": "dft", "known_error": "In our tests against measurements, in r²SCAN, electronic permittivities of main-group and closed-shell compounds were typically 4% too high (65 crystals), and static ones under 20 were 4% off (85, mostly measured at room temperature)."}, "notes": ["The indices and the reflectance, at normal incidence, hold well below the gap and above the vibrations, and the polarisability is by Clausius and Mossotti's relation. A single permittivity is a mean over directions, and the single index and the reflectance follow from the mean electronic permittivity. The principal indices are listed lowest first, and the birefringence is their spread.", "Tensors have x along a and y in the plane of a and b, and a Born tensor is that of the atom at its site's listed position, with a row for each direction of the field. An element's sites are numbered in the structure's order.", "The listed frequencies are harmonic, at Γ and transverse, with each degenerate set given once. Stability away from Γ wasn't calculated.", "The static permittivity is for a cell that keeps its shape, so it leaves out any part from a piezoelectric strain.", "The values leave out spin–orbit coupling.", "The remaining notes are on the crystal's structure and ground state.", "The gap in r²SCAN+rVV10 is typically 20 to 30% too narrow, by our tests.", "With spin–orbit coupling a gap in r²SCAN+rVV10 is usually too narrow, so it needn't be nearer the real one than the gap without."], "values": {"static_permittivity": 9.31, "electronic_permittivity": 7.38, "ionic_permittivity": 1.94, "refractive_index": 2.72, "principal_refractive_indices": [2.703, 2.708, 2.736], "birefringence": 0.034, "reflectance_below_the_gap": 0.213, "electronic_polarisability_Å3_per_formula_unit": 16.3, "static_permittivity_tensor": [[9.29, 0, 0], [0, 9.42, 0], [0, 0, 9.23]], "electronic_permittivity_tensor": [[7.3, 0, 0], [0, 7.49, 0], [0, 0, 7.33]], "born_charges_e": [{"site": "Zn", "mean": 1.92, "tensor": [[1.87, 0, 0], [0, 1.96, 0.05], [0, -0.1, 1.92]]}, {"site": "Be", "mean": 1.53, "tensor": [[1.57, 0, 0], [0, 1.51, -0.01], [0, 0.14, 1.5]]}, {"site": "Te1", "mean": -1.65, "tensor": [[-1.72, 0, 0], [0, -1.58, 0.03], [0, 0.06, -1.67]]}, {"site": "Te2", "mean": -1.79, "tensor": [[-1.72, 0, 0], [0, -1.89, -0.08], [0, -0.08, -1.76]]}], "infrared_active_frequencies_cm-1": [64, 69, 91, 100, 126, 127, 153, 182, 185, 187, 194, 196, 415, 423, 446, 451, 486], "permittivity_that_each_adds": [0.07, 0.01, 0.05, 0.06, 0.01, 0.02, 0.0, 0.0, 0.35, 0.31, 0.32, 0.0, 0.29, 0.06, 0.23, 0.17, 0.0], "other_optical_frequencies_cm-1": [54, 88, 186, 387], "highest_polar_longitudinal_frequency_cm-1": 487}, "structure": {"cell": {"a": 4.134, "b": 8.298, "c": 5.859}, "sites": [["Zn", "2a", 0, 0.1342, 0], ["Be", "2a", 0, 0.6169, 0.0014], ["Te", "2a", 0, 0.3887, 0.2672], ["Te", "2a", 0, 0.8625, 0.229]], "relaxed_in": "r²SCAN+rVV10", "starting_structure": "a calculated one from the Alexandria database"}, "ground_state": {"method": "r²SCAN+rVV10", "program": "dft", "energy_above_hull_meV_per_atom": 13, "magnetic_order": "none"}, "notes_on_the_results": {"notes": ["Of the 1.94 that the ions add to the mean permittivity, 0.35 comes from the vibration at 185 cm⁻¹ (kinetic energy 68% Zn and 32% Te), 0.32 from that at 194 cm⁻¹ (60% Zn and 40% Te) and 0.31 from that at 187 cm⁻¹ (63% Zn and 37% Te). The polar vibrations' mean frequency, weighted by what each adds and taken over inverse squares, is 203 cm⁻¹. That leaves out those under 91 cm⁻¹, which together add only 0.08.", "The lowest optical vibration's kinetic energy is 60% Te and 40% Zn, and the highest one's 99% Be."]}, "run_times": {"this_property": ["r²SCAN+rVV10 finite-difference Γ-point phonons with their ground state (8 atoms, 80 k-points): 52 s on 16 vCPUs (AMD EPYC).", "r²SCAN DFPT permittivity and Born charges with their ground state (8 atoms, 80 k-points, 350-point k-mesh for the density and further k-points of its own for the field's response): 47 s on 16 vCPUs (AMD EPYC).", "Together these used 26 vCPU-minutes."]}}